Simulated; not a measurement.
{"formula": "Ag2ZrSe3", "space_group": "P1", "property": "spin–orbit splittings at the band edges", "method": {"name": "r²SCAN with spin–orbit coupling", "program": "dft", "known_error": "In our tests on 11 semiconductors with no atom heavier than tellurium, r²SCAN's split-off energies were typically 5% under the measured ones (in Carrier and Wei, arXiv:cond-mat/0403409), while its gaps are usually too narrow, and its spin splittings have had only one test against measurement (Sakano et al., arXiv:1205.3005)."}, "notes": ["The bands, and so the gap, were made self-consistent with spin–orbit coupling, with no atom moved.", "Coordinates of k are in the reciprocal axes of the conventional cell.", "The remaining notes are on the crystal's structure and ground state.", "r²SCAN puts Cu's and Ag's filled d levels too high, so such a compound's gap is typically 0.6 to 1.1 eV too narrow, and can close."], "structure": {"cell": {"a": 6.823, "b": 6.892, "c": 6.92, "alpha": 60.69, "beta": 84.56, "gamma": 77.13}, "sites": [["Ag", "1a", 0, 0, 0], ["Ag", "1a", 0.0149, 0.2776, 0.4744], ["Ag", "1a", 0.0647, 0.67, 0.5251], ["Ag", "1a", 0.1977, 0.5404, 0.9942], ["Zr", "1a", 0.5509, 0.7915, 0.3561], ["Zr", "1a", 0.5899, 0.1037, 0.7029], ["Se", "1a", 0.3153, 0.8906, 0.6396], ["Se", "1a", 0.3217, 0.137, 0.0111], ["Se", "1a", 0.3599, 0.4833, 0.3625], ["Se", "1a", 0.7516, 0.4156, 0.7131], ["Se", "1a", 0.7848, 0.0509, 0.3704], ["Se", "1a", 0.7858, 0.7203, 0.0311]], "relaxed_in": "r²SCAN", "starting_structure": "a calculated one from the Alexandria database"}, "values": {"r²SCAN_gap_without_the_coupling_eV": 0.99, "r²SCAN_gap_with_the_coupling_eV": 0.96, "valence_top_at": "near k = (0.08, 0.42, 0.08)", "conduction_bottom_at": "near k = (0.33, 0.33, −0.25)", "valence_spin_splitting_meV": 20, "conduction_spin_splitting_meV": 5}, "ground_state": {"method": "r²SCAN", "program": "dft", "energy_above_hull_meV_per_atom": 48, "magnetic_order": "none"}, "notes_on_the_results": {"notes": ["Without the coupling, neither edge is a threefold level that lies clear of the other bands, so no split-off energy is given.", "Spins at the valence edge: the band's two branches lie 20 meV apart. The edge lies 0.179 Å⁻¹ from the zone-boundary point k = (0, 0.5, 0), where time reversal makes them meet, and 75 meV higher than the band there. That is more than the splitting, so the edge has been moved by something else, and no linear coefficient describes it. Close to that point the band's branches part by 2αk, with α of 0.20 eV Å roughly along [0 1 −1] and next to nothing across it, which doesn't count as the edge's.", "Spins at the conduction edge: the band's two branches lie 4.6 meV apart. The edge is a valley away from the k-points at which time reversal makes them meet, so it has no linear coefficient. Of such points the band comes nearest to the edge at the zone-boundary point k = (0.5, 0.5, 0), 60 meV higher, near which its branches part by 2αk, with α of 0.07 eV Å roughly along [2 −3 0], under 0.05 roughly along [3 1 1], and next to nothing at right angles to both."]}, "run_times": {"this_property": ["r²SCAN+SOC single point with band energies (12 atoms, 48 k-points, with a search for the band edges over many further k-points): 1.9 min on 16 vCPUs (AMD EPYC)."]}}